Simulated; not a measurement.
{"formula": "TaNb3Mo8", "space_group": "Immm", "property": "Bader charges", "method": {"name": "r²SCAN, with Bader's analysis of the density", "program": "our DFT code", "known_error": "In our tests on over 100 crystals, our DFT code's and VASP's mean charges of an element differed by 0.01 e in the median, and by about 0.3 e at most, in perchlorates, where our DFT code's match a calculation with all the electrons."}, "notes": ["A Bader charge is not an oxidation state: in a salt it's usually smaller, and in an alloy it also counts how the atoms share the space.", "Our own script averages the atoms' charges, and gives any maximum of the density on a bond between two like atoms of a non-metal or metalloid to those atoms.", "Electrons between the atoms, as in an electride, count as an atom's unless the density has a maximum there.", "The values leave out spin–orbit coupling."], "structure": {"cell": {"a": 4.513, "b": 9.024, "c": 9.632}, "sites": [["Ta", "2a", 0, 0, 0], ["Nb", "2d", 0.5, 0, 0.5], ["Nb", "4h", 0, 0.2508, 0.5], ["Mo", "4i", 0, 0, 0.3293], ["Mo", "4j", 0.5, 0, 0.1707], ["Mo", "8l", 0, 0.25, 0.1705]], "relaxed_in": "r²SCAN", "starting_structure": "a calculated one from the Alexandria database"}, "values": {"mean_charges_e": {"Ta": 0.52, "Nb": 0.63, "Mo": -0.3}, "mean_basin_volumes_Å3": {"Ta": 15.7, "Nb": 14.8, "Mo": 17.0}}, "ground_state": {"method": "r²SCAN", "program": "our DFT code", "energy_above_hull_meV_per_atom": 0, "magnetic_order": "none"}, "run_times": {"this_property": ["Our DFT code, r²SCAN single point with Bader charges (12 atoms, 540 k-points): 21 s on 16 vCPUs (AMD EPYC)."]}}